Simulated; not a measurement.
{"formula": "Cu2MnSiTe4", "space_group": "I-42m", "property": "shifts of the vibrations at Γ with pressure", "method": {"name": "harmonic modes at Γ, from force constants by displacements in r²SCAN+rVV10, in cells with 2% less and more volume, with the shape and atoms relaxed, in the same magnetic order", "program": "The DFT code, with our own scripts for the modes and their slopes", "known_error": "We haven't tested a magnet's slopes against measurement, but in 14 insulators without moments, half of 62 measured slopes, all under 10 cm⁻¹ per GPa, were met within 0.4."}, "notes": ["A Grüneisen parameter is −d ln ν/d ln V, and a slope is that times the frequency over the bulk modulus, both at zero pressure and 0 K.", "Under 50 cm⁻¹ neither a Grüneisen parameter nor a slope counts as a value, since a small error in the forces can change them much.", "In our tests, two codes' Grüneisen parameters differed by up to 0.15 for lines above 170 cm⁻¹, and mostly by up to 0.4 for those from 90 to 150, and none under 90 was compared. For a line near 90 cm⁻¹ that pressure softens fast, they were −5.9 and −4.4.", "Polar modes are taken at their transverse frequencies.", "The magnetic order lowers the symmetry, and so splits some lines. Their means are given.", "The values leave out spin–orbit coupling.", "The remaining notes are on the crystal's structure and ground state.", "Without a U, the gap in r²SCAN+rVV10 of a compound with moments on an open d shell can be several times too narrow.", "With spin–orbit coupling a gap in r²SCAN+rVV10 is usually too narrow, so it needn't be nearer the real one than the gap without.", "r²SCAN+rVV10 can choose the wrong magnetic order, or give one to a crystal that really has none."], "values": {"highest_mode_slope_cm-1_per_GPa": 6.7, "highest_mode_gruneisen_parameter": 1.08, "least_gruneisen_parameter_of_modes_from_50_cm-1": -0.3, "modes": [{"frequency_cm-1": 48, "symmetry": "E", "allowed_in": "Raman and infrared", "gruneisen_parameter": null, "slope_cm-1_per_GPa": null, "kinetic_energy_and_motion": "Te 62%, Cu 20%, Mn 16%"}, {"frequency_cm-1": 66, "symmetry": "B1", "allowed_in": "Raman", "gruneisen_parameter": -0.2, "slope_cm-1_per_GPa": -0.2, "kinetic_energy_and_motion": "Cu 58%, Te 42%"}, {"frequency_cm-1": 83, "symmetry": "E", "allowed_in": "Raman and infrared", "gruneisen_parameter": -0.3, "slope_cm-1_per_GPa": -0.5, "kinetic_energy_and_motion": "Te 66%, Cu 28%"}, {"frequency_cm-1": 84, "symmetry": "B2", "allowed_in": "Raman and infrared", "gruneisen_parameter": -0.2, "slope_cm-1_per_GPa": -0.3, "kinetic_energy_and_motion": "Te 62%, Mn 30%"}, {"frequency_cm-1": 130, "symmetry": "A1", "allowed_in": "Raman", "gruneisen_parameter": 1.2, "slope_cm-1_per_GPa": 2.8, "kinetic_energy_and_motion": "Te 100%"}, {"frequency_cm-1": 137, "symmetry": "A2", "allowed_in": "neither Raman nor infrared", "gruneisen_parameter": 1.6, "slope_cm-1_per_GPa": 4.0, "kinetic_energy_and_motion": "Te 100%"}, {"frequency_cm-1": 148, "symmetry": "B2", "allowed_in": "Raman and infrared", "gruneisen_parameter": 2.2, "slope_cm-1_per_GPa": 5.8, "kinetic_energy_and_motion": "Cu 81%, Te 18%; stretches Cu–Te"}, {"frequency_cm-1": 149, "symmetry": "A1", "allowed_in": "Raman", "gruneisen_parameter": 1.4, "slope_cm-1_per_GPa": 3.7, "kinetic_energy_and_motion": "Te 100%"}, {"frequency_cm-1": 159, "symmetry": "E", "allowed_in": "Raman and infrared", "gruneisen_parameter": 2.3, "slope_cm-1_per_GPa": 6.5, "kinetic_energy_and_motion": "Cu 72%, Te 19%; stretches Cu–Te"}, {"frequency_cm-1": 178, "symmetry": "E", "allowed_in": "Raman and infrared", "gruneisen_parameter": 2.43, "slope_cm-1_per_GPa": 7.7, "kinetic_energy_and_motion": "Cu 59%, Te 41%; stretches Cu–Te"}, {"frequency_cm-1": 179, "symmetry": "B1", "allowed_in": "Raman", "gruneisen_parameter": 2.22, "slope_cm-1_per_GPa": 7.0, "kinetic_energy_and_motion": "Te 58%, Cu 42%; stretches Cu–Te"}, {"frequency_cm-1": 190, "symmetry": "E", "allowed_in": "Raman and infrared", "gruneisen_parameter": 2.06, "slope_cm-1_per_GPa": 6.9, "kinetic_energy_and_motion": "Mn 67%, Te 30%"}, {"frequency_cm-1": 197, "symmetry": "B2", "allowed_in": "Raman and infrared", "gruneisen_parameter": 1.8, "slope_cm-1_per_GPa": 6.3, "kinetic_energy_and_motion": "Mn 60%, Te 40%"}, {"frequency_cm-1": 325, "symmetry": "E", "allowed_in": "Raman and infrared", "gruneisen_parameter": 1.16, "slope_cm-1_per_GPa": 6.7, "kinetic_energy_and_motion": "Si 88%; stretches Si–Te"}, {"frequency_cm-1": 348, "symmetry": "B2", "allowed_in": "Raman and infrared", "gruneisen_parameter": 1.08, "slope_cm-1_per_GPa": 6.7, "kinetic_energy_and_motion": "Si 89%; stretches Si–Te"}], "bulk_modulus_GPa": 57, "percent_change_of_axes_for_1_percent_of_volume": {"a": 0.32, "c": 0.36}}, "structure": {"cell": {"a": 6.048, "c": 11.737}, "sites": [["Cu", "4d", 0, 0.5, 0.25], ["Mn", "2a", 0, 0, 0], ["Si", "2b", 0, 0, 0.5], ["Te", "8i", 0.2368, 0.2368, 0.3687]], "relaxed_in": "r²SCAN+rVV10", "starting_structure": "a calculated one from the Materials Project"}, "ground_state": {"method": "r²SCAN+rVV10", "program": "dft", "energy_above_hull_meV_per_atom": 23, "magnetic_order": "antiferromagnetic"}, "notes_on_the_results": {"notes": ["A separate calculation of its harmonic spectrum, by frozen waves, found no imaginary mode at its own wavevectors."]}, "run_times": {"this_property": ["r²SCAN+rVV10 relaxation in a fixed cell, 7 runs (16 atoms, 98 k-points, spin-polarised): from 33 s (1 step) to 71 s (4 steps) on 16 vCPUs (AMD EPYC), summing to 6.5 min.", "r²SCAN+rVV10 finite-difference Γ-point phonons with their ground state, 4 runs (16 atoms, spin-polarised): from 11 min (64 k-points) to 49 min (240 k-points) on 16 vCPUs (Intel Xeon), summing to 2.5 h.", "Together these used 41 vCPU-hours."]}}